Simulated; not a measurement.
{"formula": "La3Ga3Al2SnO14", "space_group": "P321", "property": "quasiparticle band gap", "method": {"name": "G₀W₀ from r²SCAN, without phonons or spin–orbit coupling, but for the values that name the coupling", "program": "dft", "known_error": "In our tests on 25 oxides such as SnO₂, CaO and LaAlO₃, G₀W₀ from r²SCAN missed 12 measured band gaps by 0.4 eV on average, either way, and lay 0.3 above 13 edges of absorption."}, "notes": ["r²SCAN puts the empty f levels of La among the d levels and mixes the two, which GW on fixed orbitals can't undo. Where those states form the conduction bottom, the gap can come out too wide. In our tests on eleven such crystals, a start from HSE06 gave from 0.7 eV less to 0.5 more than one from r²SCAN, and 0.2 less in the median, where in other wide gaps it gives 0.2 to 0.5 more.", "For the gap with spin–orbit coupling, each band edge is moved as the coupling moves it in r²SCAN.", "Excitons absorb light below this gap: by some tens of meV in a covalent semiconductor, by up to several tenths of an eV in an oxide, and by 1 to 4 eV where molecular ions or separate groups, such as NO₂⁻ or VO₄³⁻, hold them.", "The DFT code gives the quasiparticle levels, and our own scripts extrapolate them in plane waves and k-points and interpolate them onto a denser mesh of k-points."], "values": {"band_gap_eV": 6.26, "gap_type": "indirect, but nearly direct", "valence_top_at": "A", "conduction_bottom_at": "Γ", "least_direct_gap_eV": 6.34, "least_direct_gap_at": "Γ", "numerical_error_eV": 0.08, "quasiparticle_weight_at_valence_top": 0.77, "quasiparticle_weight_at_conduction_bottom": 0.84, "gap_between_the_same_states_in_r²SCAN_eV": 4.49, "gap_between_the_same_states_with_bare_exchange_eV": 14.0, "band_gap_with_spin_orbit_eV": 6.25, "gap_type_with_spin_orbit": "indirect", "least_direct_gap_with_spin_orbit_eV": 6.35}, "structure": {"cell": {"a": 8.248, "c": 5.129}, "sites": [["La", "3e", 0.4299, 0, 0], ["Ga", "3f", 0.7525, 0, 0.5], ["Al", "2d", "1/3", "2/3", 0.4638], ["Sn", "1a", 0, 0, 0], ["O", "2d", "1/3", "2/3", 0.8024], ["O", "6g", 0.0857, 0.2286, 0.7603], ["O", "6g", 0.1529, 0.6877, 0.3126]], "relaxed_in": "r²SCAN", "starting_structure": "a calculated one from the Materials Project"}, "ground_state": {"method": "r²SCAN", "program": "dft", "energy_above_hull_meV_per_atom": 17, "band_gap_eV": 4.49, "band_gap_with_spin_orbit_eV": 4.47, "magnetic_order": "none"}, "notes_on_the_results": {"notes": ["On 18 k-points, with the screening and the empty bands cut off at 100 eV, G₀W₀'s gap is an unconverged 5.85 eV. Extrapolating the mesh, from 9 and 18 points, changes that by 0.00 eV. Extrapolating the basis, by runs with harder PAW files and cutoffs of up to 260 eV on a coarser mesh, and by a remainder that is fitted to higher cutoffs in small cells, changes it by +0.41 eV. The numerical error is about ±0.08 eV, mostly from the basis.", "Spin–orbit coupling changes r²SCAN's gap by under 0.02 eV."]}, "run_times": {"this_property": ["G₀W₀@r²SCAN quasiparticle energies with their ground state, 4 runs (23 atoms): from 26 s (2 k-points, 774 bands, 100 eV screening cutoff) to 2.5 min (2 k-points, 1,566 bands, 165 eV screening cutoff) on 4 vCPUs (Intel Xeon), summing to 6.0 min.", "G₀W₀@r²SCAN quasiparticle energies with their ground state, 2 runs (23 atoms): 33 s (18 k-points, 774 bands, 100 eV screening cutoff) and 2.6 min (2 k-points, 2,989 bands, 260 eV screening cutoff) on 16 vCPUs (Intel Xeon).", "r²SCAN single point with band energies, 2 runs (23 atoms, 36 k-points): 17 s (bands at 1 k-point) and 28 s (bands at 5 k-points) on 4 vCPUs (Intel Xeon).", "r²SCAN+SOC single point with band energies (23 atoms, 36 k-points, with a search for the band edges over many further k-points): 60 s on 16 vCPUs (Intel Xeon).", "Together these used 93 vCPU-minutes."]}}